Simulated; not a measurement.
{"formula": "BaVO2(AsO4)", "space_group": "P2_1/c", "property": "refractive index and optical absorption", "method": {"name": "r²SCAN by independent particles, moved to HSE06's gap, without excitons, local fields, phonons or spin–orbit coupling", "program": "dft", "known_error": "In our tests on 54 crystals with direct gaps over 1.2 eV, it missed the refractive index measured below the gap by 3% on average, while Abbe numbers were about a quarter too high, and absorption near the edge was often only half the measured."}, "notes": ["The onsets share the error of HSE06's gap. In our tests on 35 oxides of early transition metals to which it gave over 4 eV, HSE06's gap was always wider than the measured one, mostly an edge of absorption, by 1.0 eV on average.", "Coordinates of k are in the reciprocal axes of the conventional cell.", "The remaining notes are on the crystal's structure and ground state.", "In our tests on thirteen oxides of pentavalent V, the gap in r²SCAN was from 13% narrower than the measured one to 30% wider, and more often wider."], "structure": {"cell": {"a": 5.743, "b": 10.223, "c": 8.913, "beta": 90.78}, "sites": [["Ba", "4e", 0.1443, 0.1947, 0.0869], ["V", "4e", 0.3465, 0.5908, 0.0862], ["As", "4e", 0.3461, 0.6148, 0.7198], ["O", "4e", 0.1037, 0.6381, 0.1602], ["O", "4e", 0.1063, 0.5786, 0.6229], ["O", "4e", 0.2857, 0.6761, 0.8941], ["O", "4e", 0.3092, 0.0621, 0.5225], ["O", "4e", 0.4759, 0.2273, 0.8586], ["O", "4e", 0.4876, 0.0326, 0.2345]], "relaxed_in": "r²SCAN", "starting_structure": "a calculated one from the Materials Project"}, "values": {"refractive_index_at_long_wavelengths": 1.93, "electronic_permittivity": 3.72, "refractive_index_at_589_nm": 1.98, "refractive_index_at_589_nm_by_polarisation": {"at 43° from c": 1.91, "at 43° from a": 1.97, "along b": 2.05}, "birefringence_at_long_wavelengths": 0.118, "birefringence_at_589_nm": 0.135, "abbe_number": 25, "onset_of_direct_absorption_at_1_per_μm_eV": 4.32, "onset_above_band_gap_eV": 0.04, "onset_of_direct_absorption_at_10_per_μm_eV": 4.64, "direct_absorption_at_589_nm_per_μm": 0, "efficiency_of_an_ideal_solar_cell_0.5_μm_thick_by_direct_absorption_percent": 0.0}, "ground_state": {"method": "r²SCAN", "program": "dft", "energy_above_hull_meV_per_atom": 0, "magnetic_order": "none"}, "notes_on_the_results": {"notes": ["Every transition is moved up by 1.24 eV, which makes the least direct gap 4.31 eV, as in HSE06. The band gap in HSE06 is 4.28 eV, and without phonons nothing is absorbed between the two.", "The transition across r²SCAN's least direct gap, at a point near k = (0.5, 0.44, 0), is weak: its Kane energy 2|p|²/m is 0.10 eV, as a mean over polarisations. Several states lie at each end, and the Kane energy is summed over those at one end. The first transition at that point whose mean Kane energy is 1 eV or more lies 2.63 eV higher.", "Some polarisation reaches 1 per μm at 4.31 eV, and at 4.46 eV all of them do, a spread of 0.15 eV. The first polarisation lies along b and the last nearly perpendicular to the bc plane, 90° apart.", "Up to 11 eV, the mean ε₂, smoothed, has peaks of 3.8 at 5.0 eV, 3.5 at 5.5 eV and 4.0 at 7.6 eV."]}, "run_times": {"this_property": ["HSE06 single point with band energies (36 atoms, 12 k-points, bands at 7 k-points): 51 s on 16 vCPUs (AMD EPYC).", "r²SCAN single point with independent-particle optics, 2 runs (36 atoms, 45 k-points): 26 s (1 k-point for the optics, 97 empty bands) and 8.9 min (151 empty bands) on 16 vCPUs (AMD EPYC).", "Together these used 2.7 vCPU-hours."]}}